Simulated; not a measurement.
{"formula": "Bi2CuUS6", "space_group": "R3", "property": "relaxed structure and formation energy", "method": {"name": "r²SCAN+rVV10", "program": "dft", "known_error": "On compounds of Pa to Cm in our tests, with or without rVV10, it missed over 50 measured formation enthalpies by 0.07 to 0.08 eV per atom and 147 volumes by 2.2% on average. Its competing phases and elements may have used any of our builds. Put on one zero, their energies agreed within 0.13 meV per atom in nine of ten, but about one magnetic run in fifty ended in another state."}, "notes": ["A learned potential took the relaxation's first steps, and DFT finished it. No distortion of lower symmetry was looked for, except any that an order of spins or orbitals brings, so the crystal may be unstable against one.", "The values with spin–orbit coupling rest on a further run, with no atom moved and the spins started along c. All the others leave it out. With Pa to Cm we haven't tested the coupling's effect on the formation energy against measurement, and it can differ much between functionals and between programs.", "The hull is built from a list of measured and predicted phases of these elements, in the same method. Most of those were relaxed by a learned potential and then loosely by DFT, which in a few left the potential's cell as it was.", "In our tests the cohesive energies of 22 transition metals missed by 0.4 eV per atom on average, and a compound carries its elements' errors in proportion.", "In our tests the cohesive energies of Th to Cm missed by up to 1 eV per atom.", "Without spin–orbit coupling, which lowers free atoms of Tl, Pb, Bi and Po, the cohesive energy is too high.", "A label such as Bi1 counts that element's sites, in the structure's order.", "Our list of phases has no other structure of this formula, so none was compared.", "A partly filled 5f shell has several states in r²SCAN, and a calculation can end in one that is up to 0.1 eV per atom above the lowest, with another gap and another ranking of the magnetic orders.", "The moments on uranium are the spins alone, without the orbital moment, which opposes the spin and is usually as large or larger. The real moments on uranium, and their order, may be quite different, or they may vanish.", "Uranium has no stable isotope, so this crystal is radioactive.", "Its two gaps alone don't show whether spin–orbit coupling has inverted the bands.", "With spin–orbit coupling a gap in r²SCAN+rVV10 is usually too narrow, unless the bands are inverted, so it needn't be nearer the real one than the gap without.", "r²SCAN+rVV10 can choose the wrong magnetic order, or give one to a crystal that really has none."], "caution": "Some of these results are doubtful; see the notes after them.", "structure": {"cell": {"a": 6.829, "c": 18.456}, "sites": [["Bi", "3a", 0, 0, 0], ["Bi", "3a", 0, 0, 0.4854], ["Cu", "3a", 0, 0, 0.2335], ["U", "3a", 0, 0, 0.8045], ["S", "9b", 0.0122, 0.3774, 0.5601], ["S", "9b", 0.039, 0.707, 0.3932]], "relaxed_in": "r²SCAN+rVV10", "before_relaxation": {"source": "a calculated one from the Alexandria database", "space_group": "R3", "cell": {"a": 6.858, "c": 19.07}, "sites": [["Bi", "3a", 0, 0, 0], ["Bi", "3a", 0, 0, 0.4858], ["Cu", "3a", 0, 0, 0.2324], ["U", "3a", 0, 0, 0.8088], ["S", "9b", 0.0137, 0.3765, 0.5616], ["S", "9b", 0.0352, 0.6973, 0.3989]]}}, "values": {"formation_energy_eV_per_atom": -0.756, "energy_above_hull_meV_per_atom": 83, "cohesive_energy_eV_per_atom": 4.13, "band_gap_eV": 1.2, "gap_is_direct": false, "least_direct_gap_eV": 1.3, "density_g_per_cm3": 6.09, "volume_Å3_per_atom": 24.85, "magnetic_order": "ferromagnetic", "kind_of_order_is_decided_in_this_method": false, "net_moment_μB_per_formula_unit": 1.0, "formation_energy_with_spin_orbit_eV_per_atom": -0.699, "band_gap_with_spin_orbit_eV": 0.86, "dimensions_of_bonding": 3, "is_polar": true, "nearest_neighbours_Å": {"Cu–S": 2.23, "U–S": 2.6, "Bi–S": 2.74}, "neighbours": {"Bi1": "6 S (3 at 2.78 and 3 at 2.87 Å) [BiS₆ octahedron, angles 78 to 105°]", "Bi2": "6 S (3 at 2.74 and 3 at 2.89 Å) [BiS₆ octahedron, angles 83 to 99°]", "Cu": "3 S at 2.23 Å [CuS₃ trigonal plane]", "U": "6 S (3 at 2.60 and 3 at 2.66 Å) [US₆ octahedron, angles 86 to 92°]", "S1": "1 Cu at 2.23 Å, 1 U at 2.66 Å and 2 Bi at 2.87 and 2.89 Å", "S2": "1 U at 2.60 Å and 2 Bi at 2.74 and 2.78 Å"}, "shortest_distances_of_other_pairs_Å": {"Bi–U": 3.61}, "lowest_mixture_of_other_formulas": [{"formula": "Bi2S3", "space_group": "Pnma", "share_of_atoms": 0.5, "formation_energy_eV_per_atom": -0.454, "structure_is_from": "the Materials Project"}, {"formula": "Cu2U3S7", "space_group": "P6_3", "share_of_atoms": 0.4, "formation_energy_eV_per_atom": -1.477, "structure_is_from": "the Materials Project"}, {"formula": "CuS2", "space_group": "Pnnm", "share_of_atoms": 0.1, "formation_energy_eV_per_atom": -0.214, "structure_is_from": "the Materials Project"}], "energy_above_that_mixture_meV_per_atom": 83}, "notes_on_the_results": {"notes": ["The lowest orders that were compared lie within 1 meV per magnetic atom of each other, so in this method the crystal would order only below about 10 K, if at all, unless other pairs of spins couple more strongly.", "Through its 6 S, Bi1 shares a face with 1 U, and corners with 6 Bi (Bi–S–Bi 123 to 128°), 3 Cu and 3 U. Through its 6 S, Bi2 shares edges with 3 U, and corners with 6 Bi (Bi–S–Bi 123 to 128°) and 3 Cu. Through its 3 S, Cu shares corners with 6 Bi and 3 U. Through its 6 S, U shares a face with 1 Bi, edges with 3 Bi, and corners with 3 Bi and 3 Cu.", "The formation energy is relative to rhombohedral Bi, fcc Cu, α-U and orthorhombic S₈.", "The magnetic order is undecided, since the lowest states are too close to rank with confidence.", "The gap depends on the order: in r²SCAN+rVV10 and on the same k-points, another state, with opposed spins and no net moment, has a gap that is 0.09 eV wider.", "The band gap runs from the top of the valence bands at a point near k = (0.11, 0.24, 0.49) in the minority spin to the bottom of the conduction bands at the zone-boundary point k = (0.5, 0, 0.5) in the other. The least direct gap within one spin lies at the zone-boundary point k = (0.5, 0, 0.5). r²SCAN puts the filled 5f levels of uranium too high and the empty ones too low, so the real gap may be much wider than r²SCAN's. Here k is in the reciprocal axes of the conventional cell."]}, "run_times": {"relaxation_and_ground_state": ["The learned potential PET-OMat, first guess at the structure, which DFT may not use (10 atoms): 10 s on 4 vCPUs (AMD EPYC).", "r²SCAN+rVV10 single point, 4 runs (10 atoms): from 11 s (50 k-points, light settings) to 31 s (50 k-points, spin-polarised) on 4 vCPUs (Intel Xeon), summing to 92 s.", "r²SCAN+rVV10 single point, 5 runs (spin-polarised): from 7 s (10 atoms, 196 k-points) to 54 s (20 atoms, 98 k-points) on 16 vCPUs, summing to 2.1 min.", "r²SCAN+rVV10 relaxation (10 atoms, 50 k-points, spin-polarised, 9 steps): 3.1 min on 16 vCPUs (Intel Xeon).", "r²SCAN+rVV10 single point with band energies, 3 runs (10 atoms, 196 k-points, spin-polarised): from 23 s (bands at 22 k-points) to 41 s (bands at 44 k-points) on 16 vCPUs (Intel Xeon), summing to 88 s.", "r²SCAN+rVV10 single point with band energies (10 atoms, 3×3×3 k-mesh, bands at 12 k-points, spin-polarised): 31 s on 4 vCPUs (Intel Xeon).", "r²SCAN+rVV10+SOC single point with band energies, 2 runs (10 atoms, 3×3×3 k-mesh): 20 s (bands at 12 k-points) and 21 s (with a search for the band edges over many further k-points) on 16 vCPUs (Intel Xeon).", "Together these used 2.1 vCPU-hours."]}}